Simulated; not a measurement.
{"material": "amorphous Al₅₄Ta₄₆ oxide", "family": "amorphous high-κ oxides", "design": {"base": "Al", "second": "Ta", "second_percent": 46, "third": null, "third_percent": 0, "fourth": null, "fourth_percent": 0, "nitrogen": 0}, "nominal_atomic_percent": {"Al": 18.24, "O": 66.22, "Ta": 15.54}, "method": "One cell of this glass, which learned potentials quenched from the melt and DFT then relaxed. One cell's values scatter about the glass's. Springs kept the hot anions from pairing. So fast a quench leaves more disorder than a real glass has, and the composition may really crystallise or unmix. VASP then calculated the cells in r²SCAN+rVV10 at one k-point, without spin. A cell counts as relaxed if no force is over 0.15 eV/Å. A learned potential proposes how the ions follow a strain or a field, and directions in which it slides are pinned. That can leave one cell's modulus a fifth too high. The moduli are Voigt's averages, an upper bound. Neighbours are counted within 1.32 times the cation's usual distance to its three nearest anions, and their means are over the cations. The mean bond length averages each kind of bond's median. The formation energy is from the elements' crystals and molecules, whose runs had their own cutoff and k-meshes, with no correction. The electrons' responses are plain r²SCAN's. The spectrum is of independent electrons on a finer mesh, with the empty bands raised by HSE06's shift. Tauc's line is fitted where α is 30,000 to 200,000 per cm, and no gap is given where it ends well below the cells' lowest transitions. The index is at 633 nm, from ε∞ in a finite field, with that spectrum's dispersion.", "check_against_measurements": {"summary": "Against measurements on dense films and bulk glasses of oxides and oxynitrides, this method's mean error, and its root-mean-square error in a change, were: density 1% low and 5% (45 cases); Young's modulus 18% low and 21% (29 cases); index 1% high and 3% (34 cases); dielectric constant κ 3% low and 37% (76 cases); Tauc gap 13% low and 23% (31 cases, and 1 with no value). Over amorphous materials of all sorts, they were 1% high and 2% for 50 bond lengths, and 1% high and 13% for 53 coordination numbers. No formation energy or thermal conductivity was compared.", "properties": {"density": {"bar": "met", "least_change_taken_as_resolved": "12%"}, "Young's modulus": {"bar": "missed, with an error in a change of 21% (23% among films), against a bar of 11% and 64% for predicting no change", "least_change_taken_as_resolved": "26%"}, "refractive index": {"bar": "missed, with an error in a change of 4.1% among films, against a bar of 3.5% and 19% for predicting no change", "least_change_taken_as_resolved": "7%"}, "dielectric constant κ": {"bar": "missed, with an error in a change of 37% (45% among films), against a bar of 15% and 90% for predicting no change", "least_change_taken_as_resolved": "57%"}, "Tauc gap": {"bar": "missed, with an error in a change of 23%, against a bar of 9% and 39% for predicting no change", "least_change_taken_as_resolved": "26%"}, "mean bond length": {"bar": "missed, with an error in a change of 2.7% among films, against a bar of 2% and 22% for predicting no change", "least_change_taken_as_resolved": "4%"}, "mean coordination number": {"bar": "missed, with an error in a change of 13% (15% among films), against a bar of 10% and 69% for predicting no change", "least_change_taken_as_resolved": "17%"}}}, "atoms_in_the_cell": {"Al": 18, "O": 67, "Ta": 16}, "density_g_per_cm3": 5.662, "youngs_modulus_gpa": 90.696, "mean_coordination": 4.794, "mean_bond_length_angstrom": 1.859, "formation_energy_ev_per_atom": -3.078, "static_dielectric_constant": 10.731, "refractive_index": 1.861, "tauc_gap_ev": 5.061, "bulk_modulus_gpa": 69.137, "shear_modulus_gpa": 35.391, "electronic_dielectric_constant": 3.362, "hse06_gap_between_levels_at_gamma_ev": 5.015, "failures": [], "structure_from_the_learned_potential": {"cubic_cell_side_angstrom": 10.938, "positions_angstrom": {"Al": [[7.919, 8.485, 0.627], [3.628, 7.284, 9.253], [1.37, 1.072, 0.916], [0.362, 2.01, 7.627], [7.477, 5.078, 8.255], [7.433, 3.574, 0.485], [7.03, 3.861, 5.09], [3.805, 1.467, 4.053], [4.873, 7.765, 1.008], [1.783, 4.986, 7.575], [10.261, 4.389, 9.252], [5.583, 9.653, 9.889], [1.399, 10.274, 3.35], [1.418, 7.186, 3.234], [3.346, 9.438, 4.86], [8.355, 2.289, 8.895], [10.167, 7.447, 9.794], [5.042, 4.965, 10.607]], "O": [[6.817, 9.619, 8.689], [2.997, 9.608, 6.574], [5.13, 4.647, 4.809], [6.496, 5.056, 0.912], [7.22, 7.556, 4.051], [5.035, 6.986, 6.435], [9.422, 10.123, 8.61], [8.28, 1.178, 10.206], [1.169, 4.542, 9.222], [8.242, 7.131, 1.665], [3.01, 1.633, 0.716], [1.395, 10.33, 1.605], [6.655, 4.486, 6.722], [4.954, 9.091, 4.392], [10.936, 7.387, 4.197], [6.884, 2.145, 1.51], [10.709, 4.191, 4.082], [5.636, 5.081, 8.835], [10.071, 7.61, 8.041], [5.229, 6.82, 2.404], [2.156, 8.7, 3.771], [10.124, 2.608, 8.831], [8.963, 1.966, 3.106], [5.261, 0.216, 10.735], [1.347, 7.101, 1.455], [2.94, 2.934, 3.611], [2.772, 0.089, 4.164], [3.225, 4.852, 0.168], [10.28, 1.125, 6.52], [10.799, 10.686, 3.978], [3.492, 8.782, 0.999], [6.787, 10.282, 2.89], [7.211, 1.868, 7.641], [0.663, 3.592, 6.85], [8.74, 9.988, 0.9], [6.625, 2.104, 4.77], [8.634, 8.879, 6.116], [1.798, 1.039, 7.879], [8.19, 10.88, 4.678], [0.223, 9.288, 6.198], [2.125, 10.073, 9.795], [6.196, 8.748, 0.378], [8.483, 7.921, 10.0], [0.791, 6.095, 6.553], [8.677, 3.35, 5.65], [10.826, 8.825, 10.668], [3.249, 5.971, 8.147], [5.341, 3.154, 10.733], [4.711, 6.746, 10.528], [4.614, 0.611, 8.15], [4.345, 1.737, 5.7], [10.425, 5.82, 10.362], [2.499, 5.908, 3.748], [9.299, 4.856, 7.848], [4.996, 1.286, 2.776], [9.186, 6.136, 5.636], [6.224, 10.348, 6.157], [7.482, 4.673, 3.594], [4.198, 8.945, 8.99], [0.727, 4.383, 1.409], [0.588, 1.885, 2.227], [0.179, 0.841, 10.626], [1.998, 7.282, 10.004], [9.084, 3.735, 1.133], [7.9, 3.862, 9.651], [7.404, 6.841, 7.917], [3.089, 4.409, 6.382]], "Ta": [[9.885, 10.56, 5.566], [6.975, 6.175, 2.609], [6.796, 9.289, 4.524], [10.04, 4.474, 5.91], [1.497, 5.478, 0.15], [3.32, 4.476, 4.499], [10.323, 3.264, 2.457], [7.262, 1.217, 3.195], [4.865, 5.361, 7.016], [8.164, 8.51, 8.071], [10.519, 7.47, 6.034], [1.761, 8.878, 0.275], [2.995, 10.57, 8.146], [5.801, 1.074, 6.711], [4.871, 1.653, 0.818], [9.576, 10.77, 10.357]]}}, "structure_relaxed_by_dft": {"cubic_cell_side_angstrom": 10.931, "positions_angstrom": {"Al": [[7.919, 8.531, 0.675], [3.644, 7.269, 9.237], [1.341, 1.047, 0.907], [0.382, 2.013, 7.655], [7.456, 5.044, 8.266], [7.442, 3.561, 0.5], [7.037, 3.862, 5.087], [3.797, 1.476, 4.056], [4.896, 7.755, 1.002], [1.785, 4.988, 7.57], [10.248, 4.393, 9.264], [5.58, 9.653, 9.874], [1.375, 10.285, 3.372], [1.399, 7.19, 3.232], [3.341, 9.422, 4.853], [8.364, 2.252, 8.903], [10.151, 7.464, 9.771], [5.03, 4.954, 10.59]], "O": [[6.791, 9.645, 8.653], [2.987, 9.592, 6.565], [5.145, 4.663, 4.801], [6.484, 5.029, 0.902], [7.237, 7.531, 4.03], [5.049, 7.01, 6.47], [9.419, 10.124, 8.495], [8.288, 1.095, 10.172], [1.168, 4.566, 9.232], [8.234, 7.113, 1.624], [2.987, 1.592, 0.755], [1.366, 10.312, 1.624], [6.666, 4.504, 6.708], [4.945, 9.054, 4.36], [10.898, 7.351, 4.183], [6.873, 2.13, 1.489], [10.718, 4.173, 4.103], [5.613, 5.025, 8.814], [10.033, 7.587, 8.024], [5.232, 6.794, 2.395], [2.122, 8.703, 3.784], [10.13, 2.613, 8.853], [8.943, 1.984, 3.118], [5.244, 0.212, 10.712], [1.319, 7.124, 1.455], [2.942, 2.932, 3.574], [2.772, 0.088, 4.159], [3.229, 4.897, 0.187], [10.313, 1.161, 6.512], [10.773, 10.699, 4.011], [3.517, 8.769, 1.021], [6.82, 10.247, 2.87], [7.231, 1.866, 7.629], [0.684, 3.594, 6.876], [8.799, 10.0, 0.949], [6.62, 2.104, 4.782], [8.586, 8.841, 6.092], [1.814, 1.045, 7.901], [8.164, 10.876, 4.699], [0.186, 9.263, 6.206], [2.186, 10.109, 9.835], [6.203, 8.762, 0.374], [8.514, 8.077, 10.011], [0.779, 6.099, 6.564], [8.671, 3.321, 5.648], [10.862, 8.845, 10.59], [3.251, 5.952, 8.145], [5.263, 3.145, 10.729], [4.748, 6.748, 10.5], [4.623, 0.626, 8.128], [4.323, 1.776, 5.703], [10.401, 5.844, 10.35], [2.489, 5.92, 3.722], [9.278, 4.831, 7.856], [5.013, 1.279, 2.8], [9.153, 6.094, 5.63], [6.183, 10.354, 6.125], [7.497, 4.643, 3.575], [4.201, 8.933, 8.978], [0.717, 4.396, 1.414], [0.572, 1.876, 2.216], [0.166, 0.81, 10.588], [2.026, 7.291, 10.003], [9.093, 3.73, 1.117], [7.874, 3.818, 9.654], [7.41, 6.819, 8.021], [3.071, 4.448, 6.338]], "Ta": [[9.864, 10.57, 5.604], [6.983, 6.158, 2.599], [6.787, 9.266, 4.517], [10.032, 4.446, 5.933], [1.49, 5.501, 0.157], [3.325, 4.483, 4.456], [10.316, 3.265, 2.466], [7.25, 1.206, 3.198], [4.859, 5.359, 6.982], [8.135, 8.519, 8.05], [10.476, 7.443, 6.022], [1.793, 8.885, 0.291], [3.017, 10.565, 8.139], [5.812, 1.108, 6.679], [4.855, 1.638, 0.826], [9.593, 10.677, 10.31]]}}, "run_times": ["melt and quench on the learned potential PET-MAD-S 1.6 (with VASP's single points, to correct its pressure), 6 runs (100 to 101 atoms): 5,071 to 5,783 s each on 4 vCPUs (AMD EPYC).", "r²SCAN+rVV10 relaxation in VASP, 6 runs (100 to 101 atoms): 364 to 893 s each on 16 vCPUs (AMD EPYC, Intel Xeon).", "r²SCAN response to a field in VASP, 4 runs (100 to 101 atoms): 1,147 to 2,173 s each on 16 vCPUs (AMD EPYC, Intel Xeon).", "r²SCAN+rVV10 force constants in VASP, 4 runs (100 to 101 atoms): 741 to 836 s each on 16 vCPUs (AMD EPYC, Intel Xeon).", "r²SCAN+rVV10 elastic constants in VASP, 6 runs (100 to 101 atoms): 642 to 1,228 s each on 16 vCPUs (AMD EPYC, Intel Xeon).", "HSE06 levels in VASP, 4 runs (100 to 101 atoms): 156 to 222 s each on 16 vCPUs (AMD EPYC, Intel Xeon).", "r²SCAN optical spectrum in VASP, 4 runs (100 to 101 atoms): 575 to 915 s each on 16 vCPUs (AMD EPYC)."]}